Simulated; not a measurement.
{"formula": "PdP2S6", "space_group": "C2", "property": "one free layer's structure and bands, and the energy to peel it off the crystal", "method": {"name": "r²SCAN+rVV10, with HSE06 for the gap that is marked so", "program": "dft", "known_error": "In our tests its exfoliation energies lay within the wide scatter of measurements for three crystals and 35% under the one measurement for a fourth, the gaps of 11 monolayers were on average a fifth narrower than tunnelling spectra give on a substrate (which itself narrows them), and the ionisation energies of three dichalcogenides were within 0.15 eV of the usual values on a substrate, so that with the narrow gaps their affinities came out 0.4 to 0.6 eV too large, while wide-gap BN's ionisation energy was 1.5 eV too small. Those tests were all without HSE06."}, "notes": ["The layer's values leave out spin–orbit coupling.", "The shortest contact between the crystal's layers is S–S.", "The layer was relaxed with about 14 Å of vacuum between its images, keeping its symmetry, and wasn't tested for distortions or unstable vibrations. Its cell is converged to about 0.3% by its stress, with any steps made between relaxations in fixed cells.", "The space group and the ground state are the bulk crystal's, as are the sizes of the errors in the later notes, though their warnings about the method hold for the layer too."], "caution": "Some of these results are doubtful; see the notes after them.", "values": {"exfoliation_energy_meV_per_Å2": 17.1, "exfoliation_energy_meV_per_atom": 55, "layer_band_gap_eV": 0.92, "layer_gap_is_direct": false, "layer_least_direct_gap_eV": 1.17, "layer_valence_top_at": "K", "layer_conduction_bottom_at": "a point 0.5 of the way from Γ to K", "layer_band_gap_hse06_eV": 1.5, "layer_ionisation_energy_eV": 6.44, "layer_electron_affinity_eV": 5.51, "layer_magnetic_order": "none", "layer_thickness_between_outermost_nuclei_Å": 3.17, "layer_strain_when_freed_percent": 0.0, "layer_spacing_in_the_crystal_Å": 6.45, "shortest_contact_between_layers_Å": 3.77}, "structure": {"free_layer": {"layer_group_in_its_standard_setting": "p312", "cell": {"a": 5.796, "b": 5.796, "gamma": 120.0}, "columns": ["element", "x", "y", "height_Å"], "atoms": [["Pd", 0.6667, 0.3333, 0.0], ["P", 0.3333, 0.6667, -1.081], ["P", 0.3333, 0.6667, 1.081], ["S", 0.3502, 0.0133, -1.583], ["S", 0.6631, 0.6498, -1.583], ["S", 0.9867, 0.3369, -1.583], ["S", 0.3502, 0.3369, 1.583], ["S", 0.6631, 0.0133, 1.583], ["S", 0.9867, 0.6498, 1.583]], "relaxed_in": "r²SCAN+rVV10"}, "bulk_crystal": {"cell": {"a": 5.796, "b": 10.041, "c": 6.71, "beta": 106.09}, "sites": [["Pd", "2a", 0, 0, 0], ["P", "4c", 0.0541, 0.6668, 0.1678], ["S", "4c", 0.2357, 0.8402, 0.2465], ["S", "4c", 0.2389, 0.1591, 0.244], ["S", "4c", 0.2406, 0.0012, 0.7556]], "relaxed_in": "r²SCAN+rVV10", "starting_structure": "a calculated one from the Alexandria database"}}, "ground_state": {"method": "r²SCAN+rVV10", "program": "dft", "energy_above_hull_meV_per_atom": 48, "magnetic_order": "none"}, "notes_on_the_results": {"notes": ["Where the edges lie is less sure than the gap, since other valleys may come close.", "In HSE06, by the DFT code, at the same positions and without spin–orbit coupling, the layer's gap is 1.50 eV, indirect by 0.27 eV. The crystal's gap in HSE06 is 1.28 eV.", "The remaining notes are on the crystal's structure and ground state.", "At its size, the gap in r²SCAN+rVV10 is typically 20 to 40% too narrow, by our tests, and can be under half the real one."]}, "run_times": {"this_property": ["r²SCAN+rVV10 single point, 7 runs (9 atoms): from 9 s (36 k-points, cell with vacuum) to 22 s (6×6×6 k-mesh) on 4 vCPUs (AMD EPYC), summing to 1.9 min.", "r²SCAN+rVV10 single point, 2 runs (9 atoms, 6×6×6 k-mesh): 10 to 11 s each on 16 vCPUs (AMD EPYC).", "r²SCAN+rVV10 relaxation in a fixed cell, 2 runs (9 atoms, 36 k-points, cell with vacuum): 17 s (4 steps) and 19 s (5 steps) on 4 vCPUs (AMD EPYC).", "r²SCAN+rVV10 single point with band energies (9 atoms, 36 k-points, bands at 48 k-points, cell with vacuum): 12 s on 16 vCPUs (AMD EPYC).", "r²SCAN+rVV10 single point with band energies, 2 runs (9 atoms, 36 k-points, cell with vacuum): 12 s (bands at 11 k-points) and 19 s (bands at 24 k-points) on 4 vCPUs (AMD EPYC).", "HSE06 single point with band energies, 2 runs (9 atoms): 27 s (100 k-points, bands at 7 k-points) and 39 s (48 k-points, bands at 4 k-points) on 16 vCPUs (AMD EPYC).", "Together these used 39 vCPU-minutes."]}}